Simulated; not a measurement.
{"formula": "K2Al(CO3)(PO4)", "space_group": "P2_1/m", "property": "band gap", "method": {"name": "HSE06, without phonons or spin–orbit coupling, but for the values that name the coupling", "program": "dft"}, "notes": ["Coordinates of k are in the reciprocal axes of the conventional cell."], "structure": {"cell": {"a": 5.405, "b": 6.541, "c": 9.537, "beta": 91.32}, "sites": [["K", "4f", 0.2521, 0.0287, 0.2587], ["Al", "2e", 0.2283, 0.25, 0.8586], ["C", "2e", 0.2594, 0.25, 0.6113], ["P", "2e", 0.7338, 0.25, 0.062], ["O", "2e", 0.0506, 0.25, 0.6771], ["O", "2e", 0.2825, 0.25, 0.4829], ["O", "2e", 0.4452, 0.25, 0.7029], ["O", "2e", 0.4656, 0.25, 1], ["O", "2e", 0.9241, 0.25, 0.9436], ["O", "4f", 0.2305, 0.556, 0.849]], "relaxed_in": "r²SCAN", "starting_structure": "a calculated one from the Materials Project"}, "values": {"band_gap_eV": 6.94, "gap_type": "direct", "valence_top_at": "Γ", "conduction_bottom_at": "Γ", "least_direct_gap_eV": 6.94, "band_gap_with_spin_orbit_eV": 6.94}, "ground_state": {"method": "r²SCAN", "program": "dft", "energy_above_hull_meV_per_atom": 41, "band_gap_eV": 5.78, "magnetic_order": "none"}, "notes_on_the_results": {"notes": ["The valence bands are as high at a point near k = (0, 0.33, 0), to within 0.01 eV.", "Spin–orbit coupling doesn't change the gap in r²SCAN on this structure, and so is taken not to change HSE06's."], "on_the_method": {"known_error": "In our tests on 19 crystals other than halides to which it gave over 6 eV, HSE06 missed the measured gap, mostly an edge of absorption, by 0.65 eV on average, and was usually too narrow."}}, "run_times": {"this_property": ["HSE06 single point with band energies (24 atoms, 18 k-points, bands at 6 k-points): 21 s on 16 vCPUs (Intel Xeon).", "r²SCAN+SOC single point with band energies (24 atoms, 30 k-points, with a search for the band edges over many further k-points): 25 s on 16 vCPUs (Intel Xeon).", "Together these used 12 vCPU-minutes.", "Of these, the runs added for a study of the band edges with spin–orbit coupling (methods run: r²SCAN+SOC) used 6.7 vCPU-minutes.", "A calculation may also rest on runs that weren't added for it."]}}